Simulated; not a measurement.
{"formula": "Au4SnSb2", "space_group": "C2/c", "property": "Mössbauer parameters", "of": {"nucleus": "121Sb"}, "method": {"name": "r²SCAN", "program": "dft", "known_error": "In our tests its isomer shifts missed 16 measured ones by 0.5 mm/s on average, and its quadrupole couplings missed 83 measured ones of various elements, three of them Sb's, by 10% in the median."}, "notes": ["The parameters are for atoms at rest. Velocities are for the γ ray of 37.13 keV. The coupling is eQVzz, for the ground level's tabulated quadrupole moment Q of −543 mb (Stone, IAEA, INDC(NDS)-0833, 2021).", "The isomer shift is against InSb, from the density at the nucleus by a straight line that is fitted to the measured shifts of 16 sites. In our tests that line put InSb itself at +0.47 mm/s, and not at zero. How well it ranks similar crystals hasn't been tested.", "Spin–orbit coupling is left out, which can move the gradients at and beside Au, Sn and Sb. In our tests it moved some heavy elements' by next to nothing, and Bi's in Bi₂Se₃ by over half."], "caution": "Some of these results are doubtful; see the notes after them.", "values": {"sites": {"Sb": {"isomer_shift_mm_per_s": -2.45, "quadrupole_coupling_mm_per_s": 2.95, "Vzz_1e21_V_per_m2": -6.72, "asymmetry": 0.31, "Vzz_axis": "at 72° to its shortest bond (to Au)"}}}, "structure": {"cell": {"a": 13.299, "b": 6.71, "c": 7.222, "beta": 105.39}, "sites": [["Au", "8f", 0.0918, 0.0211, 0.1628], ["Au", "8f", 0.1004, 0.3231, 0.4387], ["Sn", "4e", 0, 0.6659, 0.25], ["Sb", "8f", 0.2125, 0.3689, 0.1453]], "relaxed_in": "r²SCAN", "starting_structure": "a calculated one from the Alexandria database"}, "ground_state": {"method": "r²SCAN", "program": "dft", "energy_above_hull_meV_per_atom": 56, "magnetic_order": "none"}, "notes_on_the_results": {"notes": ["At Sb, a coarser mesh of k-points changes the quadrupole coupling by 0.15 mm/s.", "By Löwdin's projections, Sb's valence shell holds 1.83 s and 3.34 p electrons, of which the p orbital along the axis of Vzz holds 1.18 electrons, and the two across it 1.08 each on average. These counts move charge from anions to cations, so they compare only between sites with like neighbours, and to about 0.03 electron. In our tests an imbalance of under 0.2 electron followed the gradient poorly. In a few test crystals an s electron was worth about −19 mm/s of shift, and a p electron +1."]}, "run_times": {"this_property": ["r²SCAN single point with electric field gradients, 2 runs (14 atoms): 18 s (288 k-points) and 53 s (640 k-points) on 16 vCPUs.", "r²SCAN single point (14 atoms, 300 k-points): 27 s on 16 vCPUs (AMD EPYC).", "Together these used 26 vCPU-minutes."]}}